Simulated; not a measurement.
{"formula": "Pd13Ga5", "space_group": "C2/m", "property": "relaxed structure and formation energy", "method": {"name": "r²SCAN", "program": "dft", "known_error": "On alloys and other crystals with few anions or none in our tests, it missed measured formation enthalpies by 0.05 eV per atom and volumes by 1.5% on average. Its competing phases and elements may have used one too. Put on one zero, their energies agreed within 0.13 meV per atom in nine of ten, but about one magnetic run in fifty ended in another state."}, "notes": ["A learned potential took the relaxation's first steps, and DFT finished it. No distortion of lower symmetry was looked for, except any that an order of spins or orbitals brings, so the crystal may be unstable against one.", "The hull is built from a list of measured and predicted phases of these elements, in the same method. Most of those were relaxed by a learned potential and then loosely by DFT, which in a few left the potential's cell as it was.", "In our tests the cohesive energies of 22 transition metals missed by 0.4 eV per atom on average, and a compound carries its elements' errors in proportion.", "The states at the Fermi level are averaged over about 0.1 eV.", "A label such as Pd1 counts that element's sites, in the structure's order.", "Our list of phases has no other structure of this formula, so none was compared."], "values": {"formation_energy_eV_per_atom": -0.558, "energy_above_hull_meV_per_atom": 0, "cohesive_energy_eV_per_atom": 4.31, "band_gap_eV": 0.0, "states_at_fermi_level_per_eV_per_atom": 0.24, "unenhanced_sommerfeld_coefficient_mJ_per_K2_per_mol_of_atoms": 0.58, "density_g_per_cm3": 10.9, "volume_Å3_per_atom": 14.65, "magnetic_order": "none", "dimensions_of_bonding": 3, "is_polar": false, "nearest_neighbours_Å": {"Pd–Ga": 2.51}, "neighbours": {"Pd1": "4 Ga (2 at 2.52 and 2 at 2.74 Å) and 8 Pd at 2.84 Å [cuboctahedron]", "Pd2": "5 Ga at 2.59 to 2.91 Å and 8 Pd at 2.74 to 3.12 Å", "Pd3": "4 Ga (2 at 2.57, 1 at 2.63 and 1 at 2.66 Å) and 9 Pd at 2.73 to 3.12 Å", "Pd4": "2 Ga at 2.68 Å and 10 Pd at 2.73 to 2.84 Å [cuboctahedron]", "Pd5": "4 Ga (2 at 2.51, 1 at 2.58 and 1 at 2.97 Å) and 9 Pd at 2.75 to 2.97 Å", "Pd6": "5 Ga (2 at 2.55, 1 at 2.68 and 2 at 3.13 Å) and 8 Pd at 2.76 to 2.92 Å", "Pd7": "4 Ga (2 at 2.52 and 2 at 2.87 Å) and 9 Pd at 2.81 to 3.00 Å", "Ga1": "12 Pd (8 at 2.52 to 2.74 and 4 at 3.13 Å)", "Ga2 and Ga3": "10 Pd at 2.51 to 2.97 Å"}, "shortest_distances_of_other_pairs_Å": {"Ga–Ga": 3.45}, "lowest_mixture_of_other_formulas": [{"formula": "Pd5Ga2", "space_group": "Pnma", "share_of_atoms": 0.933, "formation_energy_eV_per_atom": -0.569, "structure_is_from": "the Materials Project"}, {"formula": "Pd5Ga", "space_group": "Pnma", "share_of_atoms": 0.067, "formation_energy_eV_per_atom": -0.351, "structure_is_by_analogy": true}], "energy_above_that_mixture_meV_per_atom": -3}, "structure": {"cell": {"a": 24.304, "b": 4.052, "c": 5.488, "beta": 102.51}, "sites": [["Pd", "2a", 0, 0, 0], ["Pd", "4i", 0.1127, 0, 0.624], ["Pd", "4i", 0.2119, 0, 0.0915], ["Pd", "4i", 0.2247, 0, 0.6097], ["Pd", "4i", 0.3401, 0, 0.6696], ["Pd", "4i", 0.4288, 0, 0.1243], ["Pd", "4i", 0.4554, 0, 0.6509], ["Ga", "2c", 0, 0, 0.5], ["Ga", "4i", 0.1057, 0, 0.147], ["Ga", "4i", 0.3228, 0, 0.1891]], "relaxed_in": "r²SCAN", "before_relaxation": {"source": "a calculated one from the Materials Project", "space_group": "C2/m", "cell": {"a": 24.34, "b": 4.052, "c": 5.495, "beta": 102.49}, "sites": [["Pd", "2a", 0, 0, 0], ["Pd", "4i", 0.1127, 0, 0.6235], ["Pd", "4i", 0.2121, 0, 0.0916], ["Pd", "4i", 0.2247, 0, 0.6095], ["Pd", "4i", 0.3401, 0, 0.6699], ["Pd", "4i", 0.4289, 0, 0.1246], ["Pd", "4i", 0.4553, 0, 0.6507], ["Ga", "2c", 0, 0, 0.5], ["Ga", "4i", 0.1057, 0, 0.1455], ["Ga", "4i", 0.3229, 0, 0.1888]]}}, "notes_on_the_results": {"notes": ["The formation energy is relative to fcc Pd (ferromagnetic in r²SCAN, unlike the real metal; the moments lower it by about 10 meV per atom) and α-Ga.", "The relaxed crystal is itself among the listed phases, one from the Materials Project, and the Materials Project or the COD lists a sample in its space group.", "No lower state came from starting with parallel or opposed spins."]}, "run_times": {"relaxation_and_ground_state": ["r²SCAN single point, 14 runs: from 16 s (18 atoms, 160 k-points, light settings) to 3.2 min (36 atoms, 80 k-points, spin-polarised, light settings) on 4 vCPUs, summing to 18 min.", "r²SCAN relaxation (18 atoms, 160 k-points, 4 steps): 56 s on 4 vCPUs (Intel Xeon 6975P-C).", "r²SCAN relaxation (18 atoms, 405 k-points, 4 steps): 4 s on one H100 GPU.", "r²SCAN single point with band energies (18 atoms, 160 k-points, bands at 214 k-points): 3 s on one H100 GPU.", "Together these used 78 vCPU-minutes and 7 s of an H100."]}}